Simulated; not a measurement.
{"formula": "Bi2S3", "space_group": "Pnma", "property": "core-level shift in X-ray photoemission", "of": {"line": "S 2p", "reference": "2H-TaS₂, in space group 194"}, "method": {"name": "r²SCAN without spin–orbit coupling, with a core electron taken out of one atom in a supercell of 60 atoms, and the valence electrons relaxed (ΔSCF). Our own script subtracts the reference crystal's result", "program": "VASP 6.6.1, with our DFT code and pydefect 0.10.1 for a charged supercell's images", "known_error": "In our tests on 31 lines of mostly covalent crystals with a gap and no oxygen or halogen, it missed the measured shifts by 0.3 eV on average, usually too high, and by about 0.9 in diamond, AlN and ZnS, while in ionic oxides most shifts were about 1 eV too high."}, "notes": ["The hole leaves the supercell charged. The screening part includes a correction of +0.15 eV for its periodic images, with the electrons' permittivity of 9.6 to 13.1 that our DFT code gives in r²SCAN.", "Counted from the valence band's top, as the known error's measurements of such crystals are too, a shift tells as much of that top as of the atom's charge. Counted from the Fermi level, as most spectra are, the line would lie higher by up to that top's real distance from the conduction band. The top is r²SCAN's, whose error differs between kinds of state, so a small shift between two crystals with unlike tops may be the functional's.", "The sites of S are numbered as the structure lists them, and a value without a site is the mean over its atoms.", "A positive shift is a higher binding energy than the reference's. The initial-state part is from the level's depth in the ground state, and the screening part is positive where the hole is screened less well than in the reference. Satellites, vibrations and surfaces are left out.", "The level's depth is from the crystal's own cell, and the screening part from two runs of the supercell with the same settings, with the hole and without. There the hole's atom is a species of its own, and the others may have softer PAW files.", "The reference was calculated at its measured structure.", "The remaining notes are on the crystal's structure and ground state.", "Without spin–orbit coupling, the gap in r²SCAN+rVV10 of a compound of Pb, Bi or Po can be far wider than the real one, as it is in PbTe and Bi₂Te₃.", "With spin–orbit coupling a gap in r²SCAN+rVV10 is usually too narrow, so it needn't be nearer the real one than the gap without."], "caution": "The crystal's structure or ground state is in some doubt; see the notes after the results.", "structure": {"cell": {"a": 11.361, "b": 3.987, "c": 11.076}, "sites": [["Bi", "4c", 0.0133, 0.25, 0.1743], ["Bi", "4c", 0.3393, 0.25, 0.9672], ["S", "4c", 0.0491, 0.25, 0.6286], ["S", "4c", 0.2141, 0.25, 0.3067], ["S", "4c", 0.3784, 0.25, 0.5572]], "relaxed_in": "r²SCAN+rVV10", "starting_structure": "a measured one from the Crystallography Open Database"}, "values": {"binding_energy_from_the_valence_band_top_eV": 160.12, "binding_energy_shift_eV": -0.69, "initial_state_part_eV": -0.65, "screening_part_eV": -0.04, "binding_energy_from_the_valence_band_top_by_site_eV": {"S1": 160.2, "S2": 160.11, "S3": 160.05}, "binding_energy_shift_by_site_eV": {"S1": -0.61, "S2": -0.7, "S3": -0.76}, "initial_state_part_by_site_eV": {"S1": -0.6, "S2": -0.63, "S3": -0.73}, "screening_part_by_site_eV": {"S1": -0.02, "S2": -0.07, "S3": -0.03}, "counted_from": "the valence band's top", "reference_counted_from": "the Fermi level"}, "ground_state": {"method": "r²SCAN+rVV10", "program": "our DFT code", "energy_above_hull_meV_per_atom": 0, "magnetic_order": "none"}, "notes_on_the_results": {"notes": ["The remaining notes are on the crystal's structure and ground state.", "Only estimates put some other structures of this formula higher, so one may still be lower. They rest partly on a stored DFT result in ABINIT's r²SCAN, shifted by a fit to the scale of our DFT code's r²SCAN+rVV10, and partly on a structure that a learned potential relaxed, and DFT didn't."]}, "run_times": {"this_property": ["Our DFT code, r²SCAN DFPT permittivity and Born charges with their ground state (20 atoms, 40 k-points, further k-points of its own for the field's response): 46 s on 16 vCPUs (AMD EPYC).", "pydefect, image-charge correction: 3 s on 4 vCPUs (Intel Xeon).", "Its runs, timed or not, include those on its reference."]}}